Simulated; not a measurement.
{"series": "Ga on the Hf site of amorphous HfO₂ in a stack of amorphous HfO₂ on amorphous In₃GaZn₂O₈, by its depth at interface 1, amorphous In₃GaZn₂O₈ under amorphous HfO₂", "what_changes": "its depth, and with it the local bonds and strain, and the potential of any built-in field, which in a glass is an accident of this small cell", "about": "These values are gathered from the members' own records, and the series may have further members that aren't given here. A pair of members is compared in the methods that have both. The methods disagree on it if two put it in opposite orders, each by more than any stated margin, and it's otherwise too close to tell if one is within that margin. Signs are counted likewise. A percentage is null where the mean size is within the margin. Agreement between methods doesn't show that they're right.", "quantities": [{"quantity": "the level +1/0, in eV over the valence edge of amorphous In₃GaZn₂O₈", "methods_and_checks": ["Plane-wave PAW DFT, with waves that fade out about a cutoff of 510 eV and end at 561, the one k-point (¼, ¼, ¼) and 0.01 eV of Gaussian smearing. The meta-GGA r²SCAN and the screened hybrid HSE06 each relaxed all the atoms, at a fixed lattice. Each cell is a periodic stack of 200 to 350 atoms or so, and a charge's images are corrected for in a model of layered dielectrics. Each charge has the lowest form that a search found near that site with the charge kept at the defect. Where a level lies outside the stack's gap, one of its charges is only metastable, and may lie several eV over a form that gives its carrier to the bands. A layer's band edges are calculated apart, in the same functional on a k-mesh, and lined up by the potential at its inner atoms. They are the bulk material's, and lack a thin layer's confinement, though a monolayer's are those of the lone sheet. A crystal's have r²SCAN's shift from spin–orbit coupling, which nothing else has, and a glass's lie in the tails of its bands. Against 10 measured levels of dangling bonds at Si and SiC under SiO₂, HSE06 was 0.58 eV off on average (28% of the gap). That failed our check, as it did no better between like cases than predicting no change. On Si its +1/0 levels were on average 0.31 eV too low (28%), and its 0/−1 levels 0.13 eV too high (12%). On SiC those of a C adatom over a second-layer C, which may not be the measured centre, were 2.01 eV too high (62%). Against 46 measured levels of main-group defects in bulk crystals, placed in the middle of such stacks' channels, HSE06 gave a value for 43, and was 0.13 eV off on average (7% of the gap). That missed our marks, but beat predicting no change between like cases. Against 24 measured levels of transition metals placed likewise, HSE06 was 0.18 eV off on average (13% of the gap). That passed our check. Against 9 measured levels in insulators, which are less surely assigned, HSE06 gave a value for 7, and was 0.54 eV off on average (8% of the insulator's calculated gap), mostly too low. That missed our marks, but beat predicting no change between like cases. Against 36 measured valence offsets at insulators, HSE06 was 0.73 eV off on average (36% of their size), mostly too low. That missed our marks, but beat predicting no change between like cases. HSE06's isotropic hyperfine couplings were a median of 22% from 9 measured ones. That missed our marks, but beat predicting no change between like cases."], "members": [{"member": "0.1 Å into the amorphous In₃GaZn₂O₈ from interface 1, amorphous In₃GaZn₂O₈ under amorphous HfO₂ (at Hf144, which was bonded to six O)", "note": "In HSE06 these two charges are never the lowest together. In HSE06's charge +1 the stack's own anions have bonded to each other (O88–O193), which takes two holes. A level that makes such a bond may be the stack's own, and the search reaches it beside only some defects.", "HSE06": 1.67, "HISS": 2.19, "TASK": 0.52, "r²SCAN": 0.55}, {"member": "1.9 Å into the amorphous HfO₂ from interface 1, amorphous In₃GaZn₂O₈ under amorphous HfO₂ (at Hf178, which was bonded to eight O)", "note": "In HSE06 these two charges are never the lowest together. In HSE06 these atoms have left their sites in the clean stack, by up to 2.5 Å: in charge +1, O242. The energies and levels of such a charge include that rearrangement. In HSE06's charge +1 the stack's own anions have bonded to each other (O97–O242), which takes two holes. A level that makes such a bond may be the stack's own, and the search reaches it beside only some defects. A cell of twice the area moves HSE06's energy of charge +1 by +0.18 eV, so the values aren't converged to better than that.", "HSE06": 1.9, "HISS": 2.57, "TASK": 0.5, "r²SCAN": 0.67}, {"member": "5.8 Å into the amorphous HfO₂ from interface 1, amorphous In₃GaZn₂O₈ under amorphous HfO₂ (at Hf180, which was bonded to six O)", "note": "In HSE06 these two charges are never the lowest together. In HSE06's charge +1 the stack's own anions have bonded to each other (O87–O199), which takes two holes. A level that makes such a bond may be the stack's own, and the search reaches it beside only some defects.", "HSE06": 1.43, "HISS": 1.99, "TASK": 0.08, "r²SCAN": 0.3}], "agreement": {"margin": 0.05, "HISS against HSE06": {"on_each_member's_sign": {"agree": 3, "disagree": 0}, "on_each_pair's_order": {"agree": 3, "disagree": 0}, "mean_difference": 0.583, "mean_absolute_difference_as_percent_of_the_mean_size": 35.0, "mean_absolute_difference_in_changes_between_members_as_percent_of_their_mean_size": 31.9}, "TASK against HSE06": {"on_each_member's_sign": {"agree": 3, "disagree": 0}, "on_each_pair's_order": {"agree": 2, "disagree": 0, "too_close_to_tell": 1}, "mean_difference": -1.3, "mean_absolute_difference_as_percent_of_the_mean_size": 78.0, "mean_absolute_difference_in_changes_between_members_as_percent_of_their_mean_size": 53.2}, "r²SCAN against HSE06": {"on_each_member's_sign": {"agree": 3, "disagree": 0}, "on_each_pair's_order": {"agree": 3, "disagree": 0}, "mean_difference": -1.16, "mean_absolute_difference_as_percent_of_the_mean_size": 69.6, "mean_absolute_difference_in_changes_between_members_as_percent_of_their_mean_size": 23.4}}}, {"quantity": "the level +1/−1, in eV over the valence edge of amorphous In₃GaZn₂O₈", "methods_and_checks": ["Plane-wave PAW DFT, with waves that fade out about a cutoff of 510 eV and end at 561, the one k-point (¼, ¼, ¼) and 0.01 eV of Gaussian smearing. The meta-GGA r²SCAN and the screened hybrid HSE06 each relaxed all the atoms, at a fixed lattice. Each cell is a periodic stack of 200 to 350 atoms or so, and a charge's images are corrected for in a model of layered dielectrics. Each charge has the lowest form that a search found near that site with the charge kept at the defect. Where a level lies outside the stack's gap, one of its charges is only metastable, and may lie several eV over a form that gives its carrier to the bands. A layer's band edges are calculated apart, in the same functional on a k-mesh, and lined up by the potential at its inner atoms. They are the bulk material's, and lack a thin layer's confinement, though a monolayer's are those of the lone sheet. A crystal's have r²SCAN's shift from spin–orbit coupling, which nothing else has, and a glass's lie in the tails of its bands. Against 10 measured levels of dangling bonds at Si and SiC under SiO₂, HSE06 was 0.58 eV off on average (28% of the gap). That failed our check, as it did no better between like cases than predicting no change. On Si its +1/0 levels were on average 0.31 eV too low (28%), and its 0/−1 levels 0.13 eV too high (12%). On SiC those of a C adatom over a second-layer C, which may not be the measured centre, were 2.01 eV too high (62%). Against 46 measured levels of main-group defects in bulk crystals, placed in the middle of such stacks' channels, HSE06 gave a value for 43, and was 0.13 eV off on average (7% of the gap). That missed our marks, but beat predicting no change between like cases. Against 24 measured levels of transition metals placed likewise, HSE06 was 0.18 eV off on average (13% of the gap). That passed our check. Against 9 measured levels in insulators, which are less surely assigned, HSE06 gave a value for 7, and was 0.54 eV off on average (8% of the insulator's calculated gap), mostly too low. That missed our marks, but beat predicting no change between like cases. Against 36 measured valence offsets at insulators, HSE06 was 0.73 eV off on average (36% of their size), mostly too low. That missed our marks, but beat predicting no change between like cases. HSE06's isotropic hyperfine couplings were a median of 22% from 9 measured ones. That missed our marks, but beat predicting no change between like cases."], "members": [{"member": "0.1 Å into the amorphous In₃GaZn₂O₈ from interface 1, amorphous In₃GaZn₂O₈ under amorphous HfO₂ (at Hf144, which was bonded to six O)", "note": "In HSE06's charge +1 the stack's own anions have bonded to each other (O88–O193), which takes two holes. A level that makes such a bond may be the stack's own, and the search reaches it beside only some defects.", "HSE06": 1.3, "HISS": 1.76, "TASK": 0.26, "r²SCAN": 0.37}, {"member": "1.9 Å into the amorphous HfO₂ from interface 1, amorphous In₃GaZn₂O₈ under amorphous HfO₂ (at Hf178, which was bonded to eight O)", "note": "In HSE06 these atoms have left their sites in the clean stack, by up to 2.5 Å: in charge +1, O242. The energies and levels of such a charge include that rearrangement. In HSE06's charge +1 the stack's own anions have bonded to each other (O97–O242), which takes two holes. A level that makes such a bond may be the stack's own, and the search reaches it beside only some defects. A cell of twice the area moves HSE06's energy of charge +1 by +0.18 eV, so the values aren't converged to better than that.", "HSE06": 1.38, "HISS": 1.91, "TASK": 0.22, "r²SCAN": 0.4}, {"member": "5.8 Å into the amorphous HfO₂ from interface 1, amorphous In₃GaZn₂O₈ under amorphous HfO₂ (at Hf180, which was bonded to six O)", "note": "In HSE06's charge +1 the stack's own anions have bonded to each other (O87–O199), which takes two holes. A level that makes such a bond may be the stack's own, and the search reaches it beside only some defects.", "HSE06": 0.89, "HISS": 1.36, "TASK": -0.17, "r²SCAN": -0.03}], "agreement": {"margin": 0.05, "HISS against HSE06": {"on_each_member's_sign": {"agree": 3, "disagree": 0}, "on_each_pair's_order": {"agree": 3, "disagree": 0}, "mean_difference": 0.487, "mean_absolute_difference_as_percent_of_the_mean_size": 40.9, "mean_absolute_difference_in_changes_between_members_as_percent_of_their_mean_size": 14.3}, "TASK against HSE06": {"on_each_member's_sign": {"agree": 2, "disagree": 1}, "on_each_pair's_order": {"agree": 2, "disagree": 0, "too_close_to_tell": 1}, "mean_difference": -1.09, "mean_absolute_difference_as_percent_of_the_mean_size": 91.3, "mean_absolute_difference_in_changes_between_members_as_percent_of_their_mean_size": 24.5}, "r²SCAN against HSE06": {"on_each_member's_sign": {"agree": 2, "disagree": 0, "too_close_to_tell": 1}, "on_each_pair's_order": {"agree": 2, "disagree": 0, "too_close_to_tell": 1}, "mean_difference": -0.943, "mean_absolute_difference_as_percent_of_the_mean_size": 79.3, "mean_absolute_difference_in_changes_between_members_as_percent_of_their_mean_size": 12.2}}}, {"quantity": "the level 0/−1, in eV over the valence edge of amorphous In₃GaZn₂O₈", "methods_and_checks": ["Plane-wave PAW DFT, with waves that fade out about a cutoff of 510 eV and end at 561, the one k-point (¼, ¼, ¼) and 0.01 eV of Gaussian smearing. The meta-GGA r²SCAN and the screened hybrid HSE06 each relaxed all the atoms, at a fixed lattice. Each cell is a periodic stack of 200 to 350 atoms or so, and a charge's images are corrected for in a model of layered dielectrics. Each charge has the lowest form that a search found near that site with the charge kept at the defect. Where a level lies outside the stack's gap, one of its charges is only metastable, and may lie several eV over a form that gives its carrier to the bands. A layer's band edges are calculated apart, in the same functional on a k-mesh, and lined up by the potential at its inner atoms. They are the bulk material's, and lack a thin layer's confinement, though a monolayer's are those of the lone sheet. A crystal's have r²SCAN's shift from spin–orbit coupling, which nothing else has, and a glass's lie in the tails of its bands. Against 10 measured levels of dangling bonds at Si and SiC under SiO₂, HSE06 was 0.58 eV off on average (28% of the gap). That failed our check, as it did no better between like cases than predicting no change. On Si its +1/0 levels were on average 0.31 eV too low (28%), and its 0/−1 levels 0.13 eV too high (12%). On SiC those of a C adatom over a second-layer C, which may not be the measured centre, were 2.01 eV too high (62%). Against 46 measured levels of main-group defects in bulk crystals, placed in the middle of such stacks' channels, HSE06 gave a value for 43, and was 0.13 eV off on average (7% of the gap). That missed our marks, but beat predicting no change between like cases. Against 24 measured levels of transition metals placed likewise, HSE06 was 0.18 eV off on average (13% of the gap). That passed our check. Against 9 measured levels in insulators, which are less surely assigned, HSE06 gave a value for 7, and was 0.54 eV off on average (8% of the insulator's calculated gap), mostly too low. That missed our marks, but beat predicting no change between like cases. Against 36 measured valence offsets at insulators, HSE06 was 0.73 eV off on average (36% of their size), mostly too low. That missed our marks, but beat predicting no change between like cases. HSE06's isotropic hyperfine couplings were a median of 22% from 9 measured ones. That missed our marks, but beat predicting no change between like cases."], "members": [{"member": "0.1 Å into the amorphous In₃GaZn₂O₈ from interface 1, amorphous In₃GaZn₂O₈ under amorphous HfO₂ (at Hf144, which was bonded to six O)", "note": "In HSE06 these two charges are never the lowest together. In HSE06's charge +1 the stack's own anions have bonded to each other (O88–O193), which takes two holes. A level that makes such a bond may be the stack's own, and the search reaches it beside only some defects.", "HSE06": 0.93, "HISS": 1.32, "TASK": 0.0, "r²SCAN": 0.19}, {"member": "1.4 Å into the amorphous HfO₂ from interface 1, amorphous In₃GaZn₂O₈ under amorphous HfO₂ (at Hf143, which was bonded to six O)", "HSE06": 0.18, "HISS": 0.76, "TASK": -0.9}, {"member": "1.9 Å into the amorphous HfO₂ from interface 1, amorphous In₃GaZn₂O₈ under amorphous HfO₂ (at Hf178, which was bonded to eight O)", "note": "In HSE06 these two charges are never the lowest together. In HSE06 these atoms have left their sites in the clean stack, by up to 2.5 Å: in charge +1, O242. The energies and levels of such a charge include that rearrangement. In HSE06's charge +1 the stack's own anions have bonded to each other (O97–O242), which takes two holes. A level that makes such a bond may be the stack's own, and the search reaches it beside only some defects. A cell of twice the area moves HSE06's energy of charge +1 by +0.18 eV, so the values aren't converged to better than that.", "HSE06": 0.85, "HISS": 1.24, "TASK": -0.06, "r²SCAN": 0.12}, {"member": "5.8 Å into the amorphous HfO₂ from interface 1, amorphous In₃GaZn₂O₈ under amorphous HfO₂ (at Hf180, which was bonded to six O)", "note": "In HSE06 these two charges are never the lowest together. In HSE06's charge +1 the stack's own anions have bonded to each other (O87–O199), which takes two holes. A level that makes such a bond may be the stack's own, and the search reaches it beside only some defects.", "HSE06": 0.36, "HISS": 0.72, "TASK": -0.43, "r²SCAN": -0.35}], "agreement": {"margin": 0.05, "HISS against HSE06": {"on_each_member's_sign": {"agree": 4, "disagree": 0}, "on_each_pair's_order": {"agree": 5, "disagree": 0, "too_close_to_tell": 1}, "mean_difference": 0.43, "mean_absolute_difference_as_percent_of_the_mean_size": 74.1, "mean_absolute_difference_in_changes_between_members_as_percent_of_their_mean_size": 24.1}, "TASK against HSE06": {"on_each_member's_sign": {"agree": 0, "disagree": 3, "too_close_to_tell": 1}, "on_each_pair's_order": {"agree": 6, "disagree": 0}, "mean_difference": -0.927, "mean_absolute_difference_as_percent_of_the_mean_size": 159.9, "mean_absolute_difference_in_changes_between_members_as_percent_of_their_mean_size": 32.5}, "r²SCAN against HSE06": {"on_each_member's_sign": {"agree": 2, "disagree": 1}, "on_each_pair's_order": {"agree": 3, "disagree": 0}, "mean_difference": -0.727, "mean_absolute_difference_as_percent_of_the_mean_size": 101.9, "mean_absolute_difference_in_changes_between_members_as_percent_of_their_mean_size": 5.3}}}, {"quantity": "the formation energy of charge +1, in eV, with atoms exchanged with their elements and the Fermi level at the valence edge of amorphous In₃GaZn₂O₈", "methods_and_checks": ["Plane-wave PAW DFT, with waves that fade out about a cutoff of 510 eV and end at 561, the one k-point (¼, ¼, ¼) and 0.01 eV of Gaussian smearing. The meta-GGA r²SCAN and the screened hybrid HSE06 each relaxed all the atoms, at a fixed lattice. Each cell is a periodic stack of 200 to 350 atoms or so, and a charge's images are corrected for in a model of layered dielectrics. Each charge has the lowest form that a search found near that site with the charge kept at the defect. Where a level lies outside the stack's gap, one of its charges is only metastable, and may lie several eV over a form that gives its carrier to the bands. A layer's band edges are calculated apart, in the same functional on a k-mesh, and lined up by the potential at its inner atoms. They are the bulk material's, and lack a thin layer's confinement, though a monolayer's are those of the lone sheet. A crystal's have r²SCAN's shift from spin–orbit coupling, which nothing else has, and a glass's lie in the tails of its bands. Against 10 measured levels of dangling bonds at Si and SiC under SiO₂, HSE06 was 0.58 eV off on average (28% of the gap). That failed our check, as it did no better between like cases than predicting no change. On Si its +1/0 levels were on average 0.31 eV too low (28%), and its 0/−1 levels 0.13 eV too high (12%). On SiC those of a C adatom over a second-layer C, which may not be the measured centre, were 2.01 eV too high (62%). Against 46 measured levels of main-group defects in bulk crystals, placed in the middle of such stacks' channels, HSE06 gave a value for 43, and was 0.13 eV off on average (7% of the gap). That missed our marks, but beat predicting no change between like cases. Against 24 measured levels of transition metals placed likewise, HSE06 was 0.18 eV off on average (13% of the gap). That passed our check. Against 9 measured levels in insulators, which are less surely assigned, HSE06 gave a value for 7, and was 0.54 eV off on average (8% of the insulator's calculated gap), mostly too low. That missed our marks, but beat predicting no change between like cases. Against 36 measured valence offsets at insulators, HSE06 was 0.73 eV off on average (36% of their size), mostly too low. That missed our marks, but beat predicting no change between like cases. HSE06's isotropic hyperfine couplings were a median of 22% from 9 measured ones. That missed our marks, but beat predicting no change between like cases."], "members": [{"member": "0.1 Å into the amorphous In₃GaZn₂O₈ from interface 1, amorphous In₃GaZn₂O₈ under amorphous HfO₂ (at Hf144, which was bonded to six O)", "note": "In HSE06's charge +1 the stack's own anions have bonded to each other (O88–O193), which takes two holes. A level that makes such a bond may be the stack's own, and the search reaches it beside only some defects.", "HSE06": 5.24, "HISS": 5.19, "r²SCAN": 6.32}, {"member": "1.9 Å into the amorphous HfO₂ from interface 1, amorphous In₃GaZn₂O₈ under amorphous HfO₂ (at Hf178, which was bonded to eight O)", "note": "In HSE06 these atoms have left their sites in the clean stack, by up to 2.5 Å: in charge +1, O242. The energies and levels of such a charge include that rearrangement. In HSE06's charge +1 the stack's own anions have bonded to each other (O97–O242), which takes two holes. A level that makes such a bond may be the stack's own, and the search reaches it beside only some defects. A cell of twice the area moves HSE06's energy of charge +1 by +0.18 eV, so the values aren't converged to better than that.", "HSE06": 5.41, "HISS": 5.25, "r²SCAN": 6.56}, {"member": "5.8 Å into the amorphous HfO₂ from interface 1, amorphous In₃GaZn₂O₈ under amorphous HfO₂ (at Hf180, which was bonded to six O)", "note": "In HSE06's charge +1 the stack's own anions have bonded to each other (O87–O199), which takes two holes. A level that makes such a bond may be the stack's own, and the search reaches it beside only some defects.", "HSE06": 6.15, "HISS": 6.09, "r²SCAN": 7.2}], "agreement": {"margin": 0.05, "all methods": {"on_each_member's_sign": {"agree": 3, "disagree": 0}, "on_each_pair's_order": {"agree": 3, "disagree": 0}}, "HISS against HSE06": {"on_each_member's_sign": {"agree": 3, "disagree": 0}, "on_each_pair's_order": {"agree": 3, "disagree": 0}, "mean_difference": -0.09, "mean_absolute_difference_as_percent_of_the_mean_size": 1.6, "mean_absolute_difference_in_changes_between_members_as_percent_of_their_mean_size": 12.1}, "r²SCAN against HSE06": {"on_each_member's_sign": {"agree": 3, "disagree": 0}, "on_each_pair's_order": {"agree": 3, "disagree": 0}, "mean_difference": 1.09, "mean_absolute_difference_as_percent_of_the_mean_size": 19.5, "mean_absolute_difference_in_changes_between_members_as_percent_of_their_mean_size": 11.0}}}, {"quantity": "the formation energy of charge 0, in eV, with atoms exchanged with their elements", "methods_and_checks": ["Plane-wave PAW DFT, with waves that fade out about a cutoff of 510 eV and end at 561, the one k-point (¼, ¼, ¼) and 0.01 eV of Gaussian smearing. The meta-GGA r²SCAN and the screened hybrid HSE06 each relaxed all the atoms, at a fixed lattice. Each cell is a periodic stack of 200 to 350 atoms or so, and a charge's images are corrected for in a model of layered dielectrics. Each charge has the lowest form that a search found near that site with the charge kept at the defect. Where a level lies outside the stack's gap, one of its charges is only metastable, and may lie several eV over a form that gives its carrier to the bands. A layer's band edges are calculated apart, in the same functional on a k-mesh, and lined up by the potential at its inner atoms. They are the bulk material's, and lack a thin layer's confinement, though a monolayer's are those of the lone sheet. A crystal's have r²SCAN's shift from spin–orbit coupling, which nothing else has, and a glass's lie in the tails of its bands. Against 10 measured levels of dangling bonds at Si and SiC under SiO₂, HSE06 was 0.58 eV off on average (28% of the gap). That failed our check, as it did no better between like cases than predicting no change. On Si its +1/0 levels were on average 0.31 eV too low (28%), and its 0/−1 levels 0.13 eV too high (12%). On SiC those of a C adatom over a second-layer C, which may not be the measured centre, were 2.01 eV too high (62%). Against 46 measured levels of main-group defects in bulk crystals, placed in the middle of such stacks' channels, HSE06 gave a value for 43, and was 0.13 eV off on average (7% of the gap). That missed our marks, but beat predicting no change between like cases. Against 24 measured levels of transition metals placed likewise, HSE06 was 0.18 eV off on average (13% of the gap). That passed our check. Against 9 measured levels in insulators, which are less surely assigned, HSE06 gave a value for 7, and was 0.54 eV off on average (8% of the insulator's calculated gap), mostly too low. That missed our marks, but beat predicting no change between like cases. Against 36 measured valence offsets at insulators, HSE06 was 0.73 eV off on average (36% of their size), mostly too low. That missed our marks, but beat predicting no change between like cases. HSE06's isotropic hyperfine couplings were a median of 22% from 9 measured ones. That missed our marks, but beat predicting no change between like cases."], "members": [{"member": "0.1 Å into the amorphous In₃GaZn₂O₈ from interface 1, amorphous In₃GaZn₂O₈ under amorphous HfO₂ (at Hf144, which was bonded to six O)", "note": "In HSE06's charge +1 the stack's own anions have bonded to each other (O88–O193), which takes two holes. A level that makes such a bond may be the stack's own, and the search reaches it beside only some defects.", "HSE06": 6.91, "HISS": 7.38, "r²SCAN": 6.88}, {"member": "1.4 Å into the amorphous HfO₂ from interface 1, amorphous In₃GaZn₂O₈ under amorphous HfO₂ (at Hf143, which was bonded to six O)", "HSE06": 7.53, "HISS": 7.85}, {"member": "1.9 Å into the amorphous HfO₂ from interface 1, amorphous In₃GaZn₂O₈ under amorphous HfO₂ (at Hf178, which was bonded to eight O)", "note": "In HSE06 these atoms have left their sites in the clean stack, by up to 2.5 Å: in charge +1, O242. The energies and levels of such a charge include that rearrangement. In HSE06's charge +1 the stack's own anions have bonded to each other (O97–O242), which takes two holes. A level that makes such a bond may be the stack's own, and the search reaches it beside only some defects. A cell of twice the area moves HSE06's energy of charge +1 by +0.18 eV, so the values aren't converged to better than that.", "HSE06": 7.31, "HISS": 7.81, "r²SCAN": 7.23}, {"member": "5.8 Å into the amorphous HfO₂ from interface 1, amorphous In₃GaZn₂O₈ under amorphous HfO₂ (at Hf180, which was bonded to six O)", "note": "In HSE06's charge +1 the stack's own anions have bonded to each other (O87–O199), which takes two holes. A level that makes such a bond may be the stack's own, and the search reaches it beside only some defects.", "HSE06": 7.58, "HISS": 8.08, "r²SCAN": 7.5}], "agreement": {"margin": 0.05, "all methods": {"on_each_member's_sign": {"agree": 4, "disagree": 0}, "on_each_pair's_order": {"agree": 4, "disagree": 0, "too_close_to_tell": 2}}, "HISS against HSE06": {"on_each_member's_sign": {"agree": 4, "disagree": 0}, "on_each_pair's_order": {"agree": 4, "disagree": 0, "too_close_to_tell": 2}, "mean_difference": 0.447, "mean_absolute_difference_as_percent_of_the_mean_size": 6.1, "mean_absolute_difference_in_changes_between_members_as_percent_of_their_mean_size": 25.6}, "r²SCAN against HSE06": {"on_each_member's_sign": {"agree": 3, "disagree": 0}, "on_each_pair's_order": {"agree": 3, "disagree": 0}, "mean_difference": -0.0633, "mean_absolute_difference_as_percent_of_the_mean_size": 0.9, "mean_absolute_difference_in_changes_between_members_as_percent_of_their_mean_size": 7.5}}}, {"quantity": "the formation energy of charge −1, in eV, with atoms exchanged with their elements and the Fermi level at the valence edge of amorphous In₃GaZn₂O₈", "methods_and_checks": ["Plane-wave PAW DFT, with waves that fade out about a cutoff of 510 eV and end at 561, the one k-point (¼, ¼, ¼) and 0.01 eV of Gaussian smearing. The meta-GGA r²SCAN and the screened hybrid HSE06 each relaxed all the atoms, at a fixed lattice. Each cell is a periodic stack of 200 to 350 atoms or so, and a charge's images are corrected for in a model of layered dielectrics. Each charge has the lowest form that a search found near that site with the charge kept at the defect. Where a level lies outside the stack's gap, one of its charges is only metastable, and may lie several eV over a form that gives its carrier to the bands. A layer's band edges are calculated apart, in the same functional on a k-mesh, and lined up by the potential at its inner atoms. They are the bulk material's, and lack a thin layer's confinement, though a monolayer's are those of the lone sheet. A crystal's have r²SCAN's shift from spin–orbit coupling, which nothing else has, and a glass's lie in the tails of its bands. Against 10 measured levels of dangling bonds at Si and SiC under SiO₂, HSE06 was 0.58 eV off on average (28% of the gap). That failed our check, as it did no better between like cases than predicting no change. On Si its +1/0 levels were on average 0.31 eV too low (28%), and its 0/−1 levels 0.13 eV too high (12%). On SiC those of a C adatom over a second-layer C, which may not be the measured centre, were 2.01 eV too high (62%). Against 46 measured levels of main-group defects in bulk crystals, placed in the middle of such stacks' channels, HSE06 gave a value for 43, and was 0.13 eV off on average (7% of the gap). That missed our marks, but beat predicting no change between like cases. Against 24 measured levels of transition metals placed likewise, HSE06 was 0.18 eV off on average (13% of the gap). That passed our check. Against 9 measured levels in insulators, which are less surely assigned, HSE06 gave a value for 7, and was 0.54 eV off on average (8% of the insulator's calculated gap), mostly too low. That missed our marks, but beat predicting no change between like cases. Against 36 measured valence offsets at insulators, HSE06 was 0.73 eV off on average (36% of their size), mostly too low. That missed our marks, but beat predicting no change between like cases. HSE06's isotropic hyperfine couplings were a median of 22% from 9 measured ones. That missed our marks, but beat predicting no change between like cases."], "members": [{"member": "0.1 Å into the amorphous In₃GaZn₂O₈ from interface 1, amorphous In₃GaZn₂O₈ under amorphous HfO₂ (at Hf144, which was bonded to six O)", "note": "In HSE06's charge +1 the stack's own anions have bonded to each other (O88–O193), which takes two holes. A level that makes such a bond may be the stack's own, and the search reaches it beside only some defects.", "HSE06": 7.84, "HISS": 8.71, "r²SCAN": 7.07}, {"member": "1.4 Å into the amorphous HfO₂ from interface 1, amorphous In₃GaZn₂O₈ under amorphous HfO₂ (at Hf143, which was bonded to six O)", "HSE06": 7.71, "HISS": 8.6, "r²SCAN": 6.9}, {"member": "1.9 Å into the amorphous HfO₂ from interface 1, amorphous In₃GaZn₂O₈ under amorphous HfO₂ (at Hf178, which was bonded to eight O)", "note": "In HSE06 these atoms have left their sites in the clean stack, by up to 2.5 Å: in charge +1, O242. The energies and levels of such a charge include that rearrangement. In HSE06's charge +1 the stack's own anions have bonded to each other (O97–O242), which takes two holes. A level that makes such a bond may be the stack's own, and the search reaches it beside only some defects. A cell of twice the area moves HSE06's energy of charge +1 by +0.18 eV, so the values aren't converged to better than that.", "HSE06": 8.16, "HISS": 9.06, "r²SCAN": 7.36}, {"member": "5.8 Å into the amorphous HfO₂ from interface 1, amorphous In₃GaZn₂O₈ under amorphous HfO₂ (at Hf180, which was bonded to six O)", "note": "In HSE06's charge +1 the stack's own anions have bonded to each other (O87–O199), which takes two holes. A level that makes such a bond may be the stack's own, and the search reaches it beside only some defects.", "HSE06": 7.94, "HISS": 8.8, "r²SCAN": 7.15}], "agreement": {"margin": 0.05, "all methods": {"on_each_member's_sign": {"agree": 4, "disagree": 0}, "on_each_pair's_order": {"agree": 6, "disagree": 0}}, "HISS against HSE06": {"on_each_member's_sign": {"agree": 4, "disagree": 0}, "on_each_pair's_order": {"agree": 6, "disagree": 0}, "mean_difference": 0.88, "mean_absolute_difference_as_percent_of_the_mean_size": 11.1, "mean_absolute_difference_in_changes_between_members_as_percent_of_their_mean_size": 9.7}, "r²SCAN against HSE06": {"on_each_member's_sign": {"agree": 4, "disagree": 0}, "on_each_pair's_order": {"agree": 6, "disagree": 0}, "mean_difference": -0.792, "mean_absolute_difference_as_percent_of_the_mean_size": 10.0, "mean_absolute_difference_in_changes_between_members_as_percent_of_their_mean_size": 9.0}}}]}